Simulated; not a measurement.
{"formula": "Bi2Te3", "space_group": "C2/m", "property": "Seebeck coefficient against doping and temperature", "of": {"carriers": "holes"}, "method": {"name": "Boltzmann equation at a constant relaxation time, on HSE06's bands with spin–orbit coupling, as our own script fitted them to its levels and r²SCAN's", "program": "The DFT code and BoltzTraP2 26.3.1", "known_error": "In our tests on five undoped semimetals at 300 K, it had the wrong sign in two, and missed the measured coefficients by 8 to 79 μV/K, while it gave another, Fe₂VAl, a false gap of about 1 eV. In later tests with the DFT code on ScAs and WSi₂, whose bands overlap by over 1 eV, it had the right signs, and missed their small coefficients by up to 7 μV/K. In our tests on 16 doped crystals with gaps under 1 eV in r²SCAN, it missed 66 measured coefficients by 20 μV/K in the median, and nine in ten by under 70. Our checks add no k-points between the lines that a note describes, so a value can occasionally be off by several times what they show, above all where many bands cross near an edge, as in a supercell."}, "notes": ["The undoped values hang on the gap, and the coefficient above all on the assumption that electrons and holes have the same relaxation time.", "Each mass is that of one parabolic band with as many holes and the same conductivity or Seebeck coefficient. Those are of the holes alone, and count the undoped crystal's own among them.", "The values without an axis are for grains of all orientations side by side. In so low a symmetry the axes are the conductivity's principal ones, which are found anew at each doping and temperature.", "While one sign of carrier conducts, the coefficient depends on how the relaxation time changes with energy, and not on its length. The second set of values has scattering in proportion to the density of states, which in doped crystals missed measurements by more, nearly always falling short, and sometimes had the wrong sign.", "The highest power factor is sought among the dopings of 10¹⁷ to 10²¹ per cm³ that give the coefficient the carriers' own sign, and leave the Fermi level within 0.5 eV of the gap.", "Doping only moves the Fermi level in the static crystal's bands, which is crude at 10²¹ per cm³. Phonon drag and polarons are left out, and whether the crystal can be so doped or so heated isn't calculated.", "The remaining notes are on the crystal's structure and ground state.", "Without spin–orbit coupling, the gap in r²SCAN+rVV10 of a compound of Pb, Bi or Po can be far wider than the real one, as it is in PbTe and Bi₂Te₃.", "With spin–orbit coupling a gap in r²SCAN+rVV10 is usually too narrow, so it needn't be nearer the real one than the gap without."], "caution": "Some of these results are doubtful; see the notes after them.", "structure": {"cell": {"a": 15.743, "b": 4.322, "c": 10.221, "beta": 94.42}, "sites": [["Bi", "4i", 0.0225, 0, 0.2891], ["Bi", "4i", 0.2319, 0, 0.6937], ["Te", "4i", 0.1737, 0, 0.1364], ["Te", "4i", 0.3641, 0, 0.5049], ["Te", "4i", 0.4288, 0, 0.1387]], "relaxed_in": "r²SCAN+rVV10", "starting_structure": "a calculated one from the Materials Cloud three-dimensional crystals database, as copied in the data set Massive Atomic Diversity"}, "values": {"net_doping_per_cm3": [1e+18, 1e+19, 1e+20, 1e+21], "seebeck_coefficient_microvolt_per_K": {"300 K": [209, 249, 120, 38], "600 K": [-39, 84, 195, 74], "900 K": [-37, -9, 168, 102]}, "seebeck_coefficient_with_scattering_by_density_of_states_microvolt_per_K": {"300 K": [null, 131, 23, 3], "600 K": [-126, -80, 67, 17], "900 K": [-107, -103, -20, 29]}, "seebeck_coefficient_by_axis_microvolt_per_K": {"best conducting": {"300 K": [173, 225, 98, 44], "600 K": [-99, 11, 230, 83], "900 K": [-102, -81, 221, 108]}, "second": {"300 K": [208, 255, 150, 32], "600 K": [-16, 133, 164, 65], "900 K": [14, 50, 105, 96]}, "third": {"300 K": [284, 287, 111, 29], "600 K": [69, 153, 183, 61], "900 K": [30, 53, 168, 93]}}, "conductivity_over_relaxation_time_1e18_per_ohm_m_s": {"300 K": [0.21, 1.2, 9.0, 47], "600 K": [1.9, 1.9, 7.2, 44], "900 K": [5.3, 5.2, 7.2, 40]}, "conductivity_over_relaxation_time_by_axis_1e18_per_ohm_m_s": {"best conducting": {"300 K": [0.32, 1.7, 10, 75], "600 K": [2.8, 2.6, 8.7, 70], "900 K": [7.4, 7.0, 9.0, 62]}, "second": {"300 K": [0.17, 1.1, 9.6, 37], "600 K": [1.9, 2.0, 7.6, 35], "900 K": [5.4, 5.4, 7.6, 33]}, "third": {"300 K": [0.15, 0.94, 7.0, 30], "600 K": [1.1, 1.3, 5.2, 27], "900 K": [3.1, 3.1, 4.9, 25]}}, "undoped_seebeck_coefficient_microvolt_per_K": {"300 K": -60, "600 K": -53, "900 K": -40}, "undoped_seebeck_coefficient_with_scattering_by_density_of_states_microvolt_per_K": {"300 K": -152, "600 K": -129, "900 K": -107}, "undoped_seebeck_coefficient_by_axis_microvolt_per_K": {"best conducting": {"300 K": -90, "600 K": -110, "900 K": -104}, "second": {"300 K": -113, "600 K": -32, "900 K": 11}, "third": {"300 K": 97, "600 K": 56, "900 K": 27}}, "undoped_conductivity_over_relaxation_time_1e18_per_ohm_m_s": {"300 K": 0.19, "600 K": 2.0, "900 K": 5.3}, "undoped_conductivity_over_relaxation_time_by_axis_1e18_per_ohm_m_s": {"best conducting": {"300 K": 0.29, "600 K": 2.8, "900 K": 7.5}, "second": {"300 K": 0.16, "600 K": 1.9, "900 K": 5.4}, "third": {"300 K": 0.11, "600 K": 1.1, "900 K": 3.1}}, "undoped_carriers_of_each_sign_per_cm3": {"300 K": 5.4e+17, "600 K": 8.3e+18, "900 K": 3e+19}, "fermi_level_below_the_valence_band_top_eV": {"300 K": [-0.05, 0.01, 0.09, 0.27], "600 K": [-0.09, -0.06, 0.05, 0.26], "900 K": [-0.11, -0.1, -0.01, 0.23]}, "conductivity_mass_in_electron_masses": {"300 K": [0.21, 0.23, 0.31, 0.59], "600 K": [0.35, 0.35, 0.4, 0.64], "900 K": [0.47, 0.47, 0.5, 0.71]}, "seebeck_mass_in_electron_masses": {"300 K": [0.65, 0.7, 0.97, 1.3], "600 K": [0.98, 0.99, 1.1, 1.3], "900 K": [1.1, 1.1, 1.2, 1.2]}, "highest_power_factor_over_relaxation_time_1e10_W_per_m_K2_s": {"300 K": 13, "600 K": 32, "900 K": 47}, "doping_at_that_power_factor_per_cm3": {"300 K": 1e+20, "600 K": 3e+20, "900 K": 5e+20}, "seebeck_coefficient_at_that_power_factor_microvolt_per_K": {"300 K": 111, "600 K": 140, "900 K": 141}, "gap_of_these_bands_eV": 0.13}, "ground_state": {"method": "r²SCAN+rVV10", "program": "dft", "energy_above_hull_meV_per_atom": 66, "magnetic_order": "none"}, "notes_on_the_results": {"notes": ["The bands are r²SCAN's, corrected by a fit to HSE06's own levels at 36 k-points. Near the edges the fit misses a point that is left out of it by about 8 meV, on average.", "The bands have a gap of 0.13 eV, against a gap of 0.05 eV in r²SCAN with spin–orbit coupling. A narrow gap or an overlap can change much with the method, and these results with it. HSE06 was made self-consistent on a thin k-mesh, which can widen a narrow gap by about 0.05 eV.", "Within 0.3 eV of their top, the valence bands have maxima at a point near k = (0.48, 0, −0.06) (2 valleys), at a point near k = (0, 0.19, 0.5) (2 valleys, 0.03 eV lower) and at a point near k = (0.99, 0.11, 0) (2 valleys, 0.27 eV lower). Here k is in the reciprocal axes of the conventional cell. Valleys with a barrier of under 15 meV between them count as one. Where two bands cross, the interpolation can make the crossing look like a valley.", "The sums count the calculated bands' states within 1.2 eV of the band edges, with BoltzTraP2's limit on the Fermi function's argument (fd._FD_XMAX) set to 60. For the second set, our script finds the mean squared velocity at each energy in bins of 0.005 meV, on up to eight randomly shifted k-meshes.", "BoltzTraP2 interpolated the bands from 2,142 k-points that symmetry leaves distinct, and misses further points near the edges by about 1 meV. The crystal's lattice planes lie up to 10.2 Å apart, so each k-point near a band edge was put on a line of 12 across the zone, at right angles to those planes. As a check, the sums were repeated with lines of half as many, and with a Fourier series that is smoother from one line to the next, and on a coarser mesh of the interpolated bands, each time with other random shifts. That changes the given tables of Seebeck coefficients and conductivities by 5% or less, with a coefficient's size taken as at least 86 μV/K and at most 500. Any that it changes by over 5%, or doesn't give, is null, as is an axis's coefficient wherever its conductivity is. So is any mass or power factor that rests on one, or itself changes by over 10%, or whose best doping isn't settled.", "The undoped crystal's own electrons and holes change the coefficient by 10 μV/K or more up to 10¹⁸ per cm³ at 300 K, up to 10¹⁹ at 600 K and up to 10²⁰ at 900 K, and the second set's often at heavier doping and lower temperature too. Those values, of which some even have their sign reversed, hang on the gap, and on giving electrons and holes the same relaxation time.", "The remaining notes are on the crystal's structure and ground state.", "The crystal lies 66 meV per atom above another structure of this formula, a measured one (COD 9012064) in space group R-3m."]}, "run_times": {"this_property": ["r²SCAN single point, 2 runs (10 atoms): 9 s (36 k-points) and 16 s (120 k-points) on 4 vCPUs (AMD EPYC).", "r²SCAN single point with band energies, 3 runs (10 atoms, 81 k-points): from 9 s (bands at 47 k-points) to 14 s (bands at 132 k-points) on 16 vCPUs, summing to 35 s.", "r²SCAN single point with band energies (10 atoms, 81 k-points, bands at 20 k-points): 16 s on 4 vCPUs (AMD EPYC).", "r²SCAN+SOC single point with band energies, 29 runs (10 atoms, 60 k-points): from 11 s (bands at 4 k-points) to 2.2 min (bands at 96 k-points) on 16 vCPUs, summing to 27 min.", "Gaussian-process model of a hybrid's correction to the bands, 3 runs: 3 to 4 s each on 4 vCPUs (AMD EPYC), summing to 10 s.", "HSE06+SOC single point with band energies, 3 runs (10 atoms, 15 k-points, light settings): from 95 s (bands at 9 k-points) to 3.5 min (bands at 12 k-points) on 32 vCPUs (AMD EPYC), summing to 6.9 min.", "BoltzTraP2, band interpolation and Boltzmann transport, 4 runs (10 atoms, 8 bands): from 30 s to 75 s (both of those: 2,142 irreducible k-points) on 4 vCPUs (AMD EPYC), summing to 3.9 min.", "BoltzTraP2, band interpolation and search for valleys (10 atoms, 8 bands, 711 irreducible k-points): 21 s on 4 vCPUs (AMD EPYC).", "Together these used 11 vCPU-hours."]}}